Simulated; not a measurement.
{"formula": "HoAu2Si2", "space_group": "I4/mmm", "property": "electric field gradients and quadrupole couplings", "method": {"name": "r²SCAN", "program": "our DFT code", "known_error": "These runs use's own PAW data, which differ from the ground state's."}, "notes": ["The gradients are for atoms at rest. Vzz is the tensor's principal value of largest size. A coupling is the size of eQVzz/h, for the isotope's tabulated quadrupole moment Q (Stone, IAEA, INDC(NDS)-0833, 2021).", "Spin–orbit coupling is left out, which can move the gradients at and beside Au. In our tests it moved some heavy elements' by next to nothing, and Bi's in Bi₂Se₃ by over half.", "In our tests on five metals of lanthanides with 4f in the core, each relaxed in both codes, our DFT code's and VASP's gradients at atoms other than the lanthanide and Pt differed by up to a quarter, and small ones and their asymmetries by more.", "Any hyperfine field from the 4f moments of Ho is left out.", "The remaining notes are on the crystal's structure and ground state.", "Ho is calculated as trivalent, with its 4f electrons held in the core, so their moment and levels are left out. Its PAW file is pslibrary's, regenerated with an added f projector that was set by agreement with VASP.", "The ground state's values with spin–orbit coupling are our DFT code's without it, plus the changes that VASP finds in r²SCAN, since our DFT code can't add it with our PAW files that hold 4f electrons in the core."], "caution": "Some of these results are doubtful; see the notes after them.", "structure": {"cell": {"a": 4.233, "c": 10.156}, "sites": [["Ho", "2a", 0, 0, 0], ["Au", "4d", 0, 0.5, 0.25], ["Si", "4e", 0, 0, 0.3878]], "relaxed_in": "r²SCAN", "starting_structure": "a calculated one from the Materials Project"}, "values": {"sites": {"Ho": {"Vzz_1e21_V_per_m2": null}, "Au": {"Vzz_1e21_V_per_m2": -12.1, "asymmetry": 0.0, "Vzz_axis": "along c", "isotope": "197Au", "quadrupole_coupling_size_MHz": 160, "highest_NQR_line_MHz": 80.2}, "Si": {"Vzz_1e21_V_per_m2": -0.21, "asymmetry": 0.0}}}, "ground_state": {"method": "r²SCAN", "program": "our DFT code", "energy_above_hull_meV_per_atom": 14, "magnetic_order_without_4f_moments": "none"}, "notes_on_the_results": {"notes": ["In 10²¹ V/m², Vzz comes out as +0.15 (asymmetry 0.00) at Ho. That isn't given as a value, since the 4f electrons are frozen as a round shell, which leaves out their own gradient.", "By Löwdin's projections in our DFT code, Au's d orbitals hold 9.58 electrons, and dxy + dx²−y² − (dxz + dyz)/2 − dz² is +0.03, with z along the axis of Vzz. These counts move charge from anions to cations, so they compare only between sites with like neighbours, and to about 0.03 electron. A positive imbalance makes Vzz more positive, but uneven p orbitals, which aren't counted, often outweigh it.", "The gradient at Au is less sure than the known error says. Those of linear gold(I) were 11 to 38% too small, and those of square-planar gold(III) up to 1.9 mm/s off, most of all where the measured one is near zero.", "At Si, a coarser mesh of k-points may change the gradient by up to a quarter, or by 0.04 × 10²¹ V/m² where it is small."]}, "run_times": {"this_property": ["Our DFT code, r²SCAN single point with electric field gradients (5 atoms, 4,608 k-points): 64 s on 4 vCPUs (Intel Xeon).", "Our DFT code, r²SCAN single point with electric field gradients on a coarser k-mesh as a check (5 atoms, 2,025 k-points): 25 s on 4 vCPUs (Intel Xeon).", "Our DFT code, r²SCAN single point (5 atoms, 972 k-points): 16 s on 4 vCPUs (Intel Xeon).", "Together these used 7.0 vCPU-minutes."]}}